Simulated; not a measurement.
{"series": "Ions by the loss of H from SiHₙ(OMe), in the gas", "what_changes": "the number of H ligands, n", "about": "These values are gathered from the members' own records, and the series may have further members that aren't given here. A pair of members is compared in the methods that have both. The methods disagree on it if two put it in opposite orders, each by more than any stated margin, and it's otherwise too close to tell if one is within that margin. Signs are counted likewise. A percentage is null where the mean size is within the margin. Agreement between methods doesn't show that they're right.", "quantities": [{"quantity": "the threshold at 0 K of dissociative attachment, with the electron on what is lost, in eV", "methods_and_checks": ["A threshold is the least energy that an electron has to bring for the parts at rest, with no barrier or resonance calculated, and a negative one means that the step gives out energy. Single points in PySCF, in a triple-zeta basis with diffuse functions (quadruple zeta for CCSD(T)), on ωB97X-D3(BJ) structures, with a shared spin–orbit shift and, unless the value is vertical, zero-point energy. A member may never have been made. Each ion has the lowest form that any start reached. Other isomers weren't searched for, and may lie lower. Thresholds of attachment aren't checked against measurements."], "members": [{"member": "e⁻ + SiH(OMe) → Si(OMe) + H⁻", "ωB97M-V": 2.46, "PBE0-D3(BJ)": 2.43, "r²SCAN-D4": 2.35, "B2GP-PLYP-D3(BJ)": 2.57, "CCSD(T)": 2.46}, {"member": "e⁻ + SiH2(OMe) → SiH(OMe) + H⁻", "ωB97M-V": 1.41, "PBE0-D3(BJ)": 1.8, "r²SCAN-D4": 1.87, "B2GP-PLYP-D3(BJ)": 1.8, "CCSD(T)": 1.56}, {"member": "e⁻ + SiH3(OMe) → SiH2(OMe) + H⁻", "ωB97M-V": 3.18, "PBE0-D3(BJ)": 3.13, "r²SCAN-D4": 3.04, "B2GP-PLYP-D3(BJ)": 3.33, "CCSD(T)": 3.22}], "agreement": {"margin": 0.05, "all methods": {"on_each_member's_sign": {"agree": 3, "disagree": 0}, "on_each_pair's_order": {"agree": 3, "disagree": 0}}, "PBE0-D3(BJ) against ωB97M-V": {"on_each_member's_sign": {"agree": 3, "disagree": 0}, "on_each_pair's_order": {"agree": 3, "disagree": 0}, "mean_difference": 0.103, "mean_absolute_difference_as_percent_of_the_mean_size": 6.7, "mean_absolute_difference_in_changes_between_members_as_percent_of_their_mean_size": 24.9}, "r²SCAN-D4 against ωB97M-V": {"on_each_member's_sign": {"agree": 3, "disagree": 0}, "on_each_pair's_order": {"agree": 3, "disagree": 0}, "mean_difference": 0.07, "mean_absolute_difference_as_percent_of_the_mean_size": 10.1, "mean_absolute_difference_in_changes_between_members_as_percent_of_their_mean_size": 33.9}, "B2GP-PLYP-D3(BJ) against ωB97M-V": {"on_each_member's_sign": {"agree": 3, "disagree": 0}, "on_each_pair's_order": {"agree": 3, "disagree": 0}, "mean_difference": 0.217, "mean_absolute_difference_as_percent_of_the_mean_size": 9.2, "mean_absolute_difference_in_changes_between_members_as_percent_of_their_mean_size": 15.8}, "CCSD(T) against ωB97M-V": {"on_each_member's_sign": {"agree": 3, "disagree": 0}, "on_each_pair's_order": {"agree": 3, "disagree": 0}, "mean_difference": 0.0633, "mean_absolute_difference_as_percent_of_the_mean_size": 2.7, "mean_absolute_difference_in_changes_between_members_as_percent_of_their_mean_size": 8.5}}}, {"quantity": "the threshold at 0 K of dissociative ionisation, in eV", "methods_and_checks": ["A threshold is the least energy that an electron has to bring for the parts at rest, with no barrier or resonance calculated, and a negative one means that the step gives out energy. Single points in PySCF, in a triple-zeta basis with diffuse functions (quadruple zeta for CCSD(T)), on ωB97X-D3(BJ) structures, with a shared spin–orbit shift and, unless the value is vertical, zero-point energy. A member may never have been made. Each ion has the lowest form that any start reached. Other isomers weren't searched for, and may lie lower. The check that follows covers only the members that are marked as within it. On 16 measured thresholds of dissociative ionisation (of halomethanes, three hydrides and three carbonyls), ωB97M-V is off by a mean of 0.25 eV (2.1%), which passes the limit of 3% that was set beforehand, as do its trends."], "members": [{"member": "e⁻ + SiH(OMe) → Si(OMe)⁺ + H + 2 e⁻", "ωB97M-V": 9.25, "PBE0-D3(BJ)": 9.37, "r²SCAN-D4": 9.41, "B2GP-PLYP-D3(BJ)": 9.23, "CCSD(T)": 9.39}, {"member": "e⁻ + SiH2(OMe) → SiH(OMe)⁺ + H + 2 e⁻", "ωB97M-V": 10.6, "PBE0-D3(BJ)": 10.68, "r²SCAN-D4": 10.72, "B2GP-PLYP-D3(BJ)": 10.59, "CCSD(T)": 10.75}, {"member": "e⁻ + SiH3(OMe) → SiH2(OMe)⁺ + H + 2 e⁻", "ωB97M-V": 10.84, "PBE0-D3(BJ)": 10.83, "r²SCAN-D4": 10.89, "B2GP-PLYP-D3(BJ)": 10.77, "CCSD(T)": 10.92}], "agreement": {"margin": 0.05, "all methods": {"on_each_member's_sign": {"agree": 3, "disagree": 0}, "on_each_pair's_order": {"agree": 3, "disagree": 0}}, "PBE0-D3(BJ) against ωB97M-V": {"on_each_member's_sign": {"agree": 3, "disagree": 0}, "on_each_pair's_order": {"agree": 3, "disagree": 0}, "mean_difference": 0.0633, "mean_absolute_difference_as_percent_of_the_mean_size": 0.7, "mean_absolute_difference_in_changes_between_members_as_percent_of_their_mean_size": 8.2}, "r²SCAN-D4 against ωB97M-V": {"on_each_member's_sign": {"agree": 3, "disagree": 0}, "on_each_pair's_order": {"agree": 3, "disagree": 0}, "mean_difference": 0.11, "mean_absolute_difference_as_percent_of_the_mean_size": 1.1, "mean_absolute_difference_in_changes_between_members_as_percent_of_their_mean_size": 6.9}, "B2GP-PLYP-D3(BJ) against ωB97M-V": {"on_each_member's_sign": {"agree": 3, "disagree": 0}, "on_each_pair's_order": {"agree": 3, "disagree": 0}, "mean_difference": -0.0333, "mean_absolute_difference_as_percent_of_the_mean_size": 0.3, "mean_absolute_difference_in_changes_between_members_as_percent_of_their_mean_size": 3.8}, "CCSD(T) against ωB97M-V": {"on_each_member's_sign": {"agree": 3, "disagree": 0}, "on_each_pair's_order": {"agree": 3, "disagree": 0}, "mean_difference": 0.123, "mean_absolute_difference_as_percent_of_the_mean_size": 1.2, "mean_absolute_difference_in_changes_between_members_as_percent_of_their_mean_size": 4.4}}}, {"quantity": "the threshold at 0 K of dissociative attachment, with the electron on what remains, in eV", "methods_and_checks": ["A threshold is the least energy that an electron has to bring for the parts at rest, with no barrier or resonance calculated, and a negative one means that the step gives out energy. Single points in PySCF, in a triple-zeta basis with diffuse functions (quadruple zeta for CCSD(T)), on ωB97X-D3(BJ) structures, with a shared spin–orbit shift and, unless the value is vertical, zero-point energy. A member may never have been made. Each ion has the lowest form that any start reached. Other isomers weren't searched for, and may lie lower. Thresholds of attachment aren't checked against measurements."], "members": [{"member": "e⁻ + SiH(OMe) → Si(OMe)⁻ + H", "ωB97M-V": 2.86, "PBE0-D3(BJ)": 2.45, "r²SCAN-D4": 2.4, "B2GP-PLYP-D3(BJ)": 2.69, "CCSD(T)": 2.72}, {"member": "e⁻ + SiH2(OMe) → SiH(OMe)⁻ + H", "ωB97M-V": 1.9, "PBE0-D3(BJ)": 1.87, "r²SCAN-D4": 1.94, "B2GP-PLYP-D3(BJ)": 2.0, "CCSD(T)": 1.93}, {"member": "e⁻ + SiH3(OMe) → SiH2(OMe)⁻ + H", "ωB97M-V": 2.56, "PBE0-D3(BJ)": 2.5, "r²SCAN-D4": 2.56, "B2GP-PLYP-D3(BJ)": 2.67, "CCSD(T)": 2.63}], "agreement": {"margin": 0.05, "all methods": {"on_each_member's_sign": {"agree": 3, "disagree": 0}, "on_each_pair's_order": {"agree": 2, "disagree": 1}}, "PBE0-D3(BJ) against ωB97M-V": {"on_each_member's_sign": {"agree": 3, "disagree": 0}, "on_each_pair's_order": {"agree": 2, "disagree": 0, "too_close_to_tell": 1}, "mean_difference": -0.167, "mean_absolute_difference_as_percent_of_the_mean_size": 6.8, "mean_absolute_difference_in_changes_between_members_as_percent_of_their_mean_size": 39.6}, "r²SCAN-D4 against ωB97M-V": {"on_each_member's_sign": {"agree": 3, "disagree": 0}, "on_each_pair's_order": {"agree": 2, "disagree": 1}, "mean_difference": -0.14, "mean_absolute_difference_as_percent_of_the_mean_size": 6.8, "mean_absolute_difference_in_changes_between_members_as_percent_of_their_mean_size": 52.1}, "B2GP-PLYP-D3(BJ) against ωB97M-V": {"on_each_member's_sign": {"agree": 3, "disagree": 0}, "on_each_pair's_order": {"agree": 2, "disagree": 0, "too_close_to_tell": 1}, "mean_difference": 0.0133, "mean_absolute_difference_as_percent_of_the_mean_size": 5.2, "mean_absolute_difference_in_changes_between_members_as_percent_of_their_mean_size": 29.2}, "CCSD(T) against ωB97M-V": {"on_each_member's_sign": {"agree": 3, "disagree": 0}, "on_each_pair's_order": {"agree": 3, "disagree": 0}, "mean_difference": -0.0133, "mean_absolute_difference_as_percent_of_the_mean_size": 3.3, "mean_absolute_difference_in_changes_between_members_as_percent_of_their_mean_size": 21.9}}}]}